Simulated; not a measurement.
{"formula": "CsLaCdSe3", "space_group": "Cmcm", "property": "orbital make-up of the electronic states", "method": {"name": "r²SCAN+rVV10, with Löwdin's projections of the states", "program": "our DFT code", "known_error": "In our tests on 61 crystals, our DFT code and VASP agreed within 0.05 eV on a centre and 1 point on a share nine times in ten, but another choice of orbitals often changes a share by 10 to 60% of itself, and typically moves a centre by 0.1 eV, or by 0.3 for an early metal's d and 0.7 for a metal's p."}, "notes": ["Our DFT code projects the states on free atoms' orbitals, made orthogonal by Löwdin's method, and our own script averages over energy, so counts and shares are approximate.", "A shell's centre is the mean energy of the middle 80% of its filled states, over all its element's atoms, and its marks are the means around their 10% and 90% points. Its count includes its share of the bonds, so a formally empty shell has one too.", "In our tests against measurement (in arXiv:1505.05245 and arXiv:2007.11150), r²SCAN put the d states of Zn and Cd 1.6 to 3.2 eV too high.", "Energies are from the valence-band top, and states are counted down to −12 eV, or −17 for Cs 5p, La 5d, Cd 4d and Se 4p. A shell may have gaps between its marks, so its centre is a mean and needn't be a level. Weight in a distant band can pull a mark far out, and the centre too.", "The shares of the highest filled and the lowest empty state are means over any states that are degenerate with them. Those within 0.3 eV can differ, since a flatter band nearby can outweigh that state.", "The empty d shell of Cs isn't projected on, so the other atoms' shares take in part of that weight.", "The d shell of La is wide enough to take in part of the neighbours' states, so its weight in the filled states can be too high.", "The f shell of La is empty in the free atom, so its count is mixed in from other states, and its weight in the filled states depends much on the projection.", "These states are calculated without spin–orbit coupling, which would split Cs 5p and Se 4p.", "The remaining notes are on the crystal's structure and ground state.", "The gap in r²SCAN+rVV10 is typically 20 to 30% too narrow, by our tests."], "caution": "Some of these results are doubtful; see the notes after them.", "values": {"filled_shells": {"Cs 5p": {"electrons_per_atom": 6.0, "centre_eV": -7.62, "lower_mark_eV": -7.9, "upper_mark_eV": -7.5}, "La 5d": {"electrons_per_atom": 1.8, "centre_eV": null, "lower_mark_eV": null, "upper_mark_eV": -0.9}, "La 4f": {"electrons_per_atom": 0.2, "centre_eV": -0.67, "lower_mark_eV": -3.3, "upper_mark_eV": -0.1}, "Cd 4d": {"electrons_per_atom": 10.0, "centre_eV": -7.84, "lower_mark_eV": -8.0, "upper_mark_eV": -7.6}, "Se 4p": {"electrons_per_atom": 4.9, "centre_eV": -1.27, "lower_mark_eV": -3.1, "upper_mark_eV": -0.3}}, "shares_within_0.3_eV_of_the_valence_band_top_percent": {"Se 4p": 91, "La 4f": 4, "La 5d": 1, "Cd 4d": 1, "the rest": 3}, "shares_within_0.3_eV_of_the_conduction_band_bottom_percent": {"Se 4p": 18, "La 5d": 14, "La 4f": 1, "the rest": 68}, "shares_of_the_highest_filled_state_percent": {"Se 4p": 91, "La 4f": 6, "Cd 4d": 1, "the rest": 2}, "shares_of_the_lowest_empty_state_percent": {"Se 4p": 15, "La 5d": 7, "the rest": 78}}, "structure": {"cell": {"a": 4.434, "b": 15.673, "c": 11.533}, "sites": [["Cs", "4c", 0, 0.2575, 0.25], ["La", "4a", 0, 0, 0], ["Cd", "4c", 0, 0.5407, 0.25], ["Se", "4c", 0, 0.9397, 0.25], ["Se", "8f", 0, 0.3751, 0.5549]], "relaxed_in": "r²SCAN+rVV10", "starting_structure": "a calculated one, made by putting other elements into a structure from the Materials Project or the Crystallography Open Database and relaxing it with the learned potential PET-OMat"}, "ground_state": {"method": "r²SCAN+rVV10", "program": "our DFT code", "energy_above_hull_meV_per_atom": 0, "magnetic_order": "none"}, "notes_on_the_results": {"notes": ["Part of La 5d lies far down, among the s bands, which pull its lower mark down to −10.7 eV, and can pull its centre too, which comes out at −2.55 eV, so neither is given as a value.", "The highest energy at which Cs 5p holds most of the states is −7.44 eV, and the next band begins 3.15 eV above that.", "The rest of the states lies in shells that aren't named, such as most elements' outer s, or in no orbital, as between the atoms. At the conduction-band bottom it is so large that the named shells are a poor description. Most metals' empty p shells aren't projected on, so their neighbours' counts and shares take in part of that weight."]}, "run_times": {"this_property": ["Our DFT code, r²SCAN+rVV10 single point with density of states (12 atoms, 108 k-points, 845-point k-mesh for the density of states): 78 s on 16 vCPUs (Intel Xeon)."]}}